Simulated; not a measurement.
{"formula": "GaAlSb2", "space_group": "I-42d", "property": "point defect", "of": {"defect": "Sb on Ga's site"}, "method": {"name": "DD-RSH-CAM supercell at one k-point, with the atoms held where r²SCAN+rVV10 left them after a search in PBEsol, and corrected for its size", "program": "Our DFT code for the hybrid's energies, with VASP 6.6.1 for the search and the defect's orbitals, our DFT code for the band gap and the permittivities, and pydefect 0.10.1 for the correction", "known_error": "This sort of defect wasn't checked systematically, but donors' levels deeper than 0.1 eV were 0.4 eV from measured ones on average, and anion vacancies' 0.2 eV. Those checks against measurement, and any on this hybrid's levels in the notes, took its energies from VASP, and weren't repeated with our DFT code's, which are used here."}, "notes": ["Charges from +2 to −4 were calculated, in a supercell of 48 atoms whose images lie 11.5 Å apart. There, at one mean-value k-point, away from Γ, VASP relaxed 25 defect structures with PBEsol, and then, with r²SCAN+rVV10, the best at each charge that the defect held. A relaxation stops, often at its first step in the second functional, once it is predicted to gain under 4 meV more in the first or 8 meV in the second, and that gain is counted. One that runs out of steps may have up to 50 meV left. The size correction (after Kumagai and Oba) uses a static permittivity of 13.4 to 13.5 by axis.", "Only the nearest neighbours are listed, so longer bonds may be left out.", "The remaining notes are on the crystal's structure and ground state.", "Without spin–orbit coupling, a narrow gap in r²SCAN+rVV10 of a compound of Sb, Te, Hg or Tl can be too wide as well as too narrow.", "With spin–orbit coupling a gap in r²SCAN+rVV10 is usually too narrow, so it needn't be nearer the real one than the gap without."], "caution": "Some of these results are doubtful; see the notes after them.", "values": {"host_band_gap_eV": 1.46, "stable_charges": [2, 1, 0, -1, -2], "transition_levels": [{"charges": "+2/+1", "above_valence_band_eV": 0.44, "below_conduction_band_eV": 1.03}, {"charges": "+1/0", "above_valence_band_eV": 0.8, "below_conduction_band_eV": 0.66}, {"charges": "0/-1", "above_valence_band_eV": 1.38, "below_conduction_band_eV": 0.09}, {"charges": "-1/-2", "above_valence_band_eV": 1.45, "below_conduction_band_eV": 0.02}]}, "structure": {"cell": {"a": 6.141, "c": 12.228}, "sites": [["Ga", "4a", 0, 0, 0], ["Al", "4b", 0, 0, 0.5], ["Sb", "8d", 0.2476, 0.25, 0.125]], "relaxed_in": "r²SCAN+rVV10", "starting_structure": "a calculated one from the Alexandria database"}, "ground_state": {"method": "r²SCAN+rVV10", "program": "our DFT code", "energy_above_hull_meV_per_atom": 3, "magnetic_order": "none"}, "notes_on_the_results": {"notes": ["VASP then ran DD-RSH-CAM on six of the defect's structures and on the perfect cell, with the atoms held. Those are the states that were stable in r²SCAN or might become so, and the hybrid hasn't tested any other charge. The valence-band top is the perfect cell's highest level, moved by r²SCAN's step from its k-point to the true top, and the gap of 1.5 eV is DD-RSH-CAM's by our DFT code. These values leave out spin–orbit coupling, which narrows the ground state's gap by 0.21 eV. DD-RSH-CAM's share of exact exchange falls from 100% at short range to 8% at long range, which is the inverse of the crystal's electronic permittivity, and is half way between at 0.4 Å. Our DFT code then ran each of VASP's DD-RSH-CAM supercells again, with its own PAW files, starting from VASP's spins, and sought no other spin. The hybrid's energies and forces, the potentials for its size corrections and the perfect cell's levels are all our DFT code's. VASP's runs give only the shapes and heights of the defect's orbitals, which decide whether a state counts, and the atoms' shares of the spin.", "As the Fermi level rises through the gap, the defect's charge goes from +2 to +1, then 0, then −1, then −2. (+2/+1) lies 0.44 eV above the valence-band top and 1.03 eV below the conduction-band bottom. (+1/0) lies 0.80 eV above the valence-band top and 0.66 eV below the conduction-band bottom. (0/−1) lies 1.38 eV above the valence-band top and 0.09 eV below the conduction-band bottom. (−1/−2) lies 1.45 eV above the valence-band top and 0.02 eV below the conduction-band bottom.", "Counting from the valence-band top, the study from r²SCAN+rVV10's energies, in HSE06's gap of 1.4 eV, has (+2/+1) at 0.32 eV; (+1/0) at 0.72 eV; (0/−1) at 1.32 eV; (−1/−2) at 1.39 eV. That puts (+2/+1) 1.10 eV, (+1/0) 0.69 eV, (0/−1) 0.10 eV and (−1/−2) 0.03 eV below HSE06's conduction-band bottom.", "At a charge of +2, it has 4 Sb at 2.84 Å, where Ga had 4 Sb at 2.65 Å. At a charge of +1, with one unpaired electron and 82% of the atoms' spin on five Sb, it has 4 Sb at 2.88 Å, where Ga had 4 Sb at 2.65 Å. At a charge of 0, it has 4 Sb at 2.90 to 2.95 Å, where Ga had 4 Sb at 2.65 Å. At a charge of −1, with one unpaired electron and 42% of the atoms' spin on one Sb, it has 3 Sb at 2.88 Å and 2 Al at 3.30 to 3.41 Å, where Ga had 4 Sb at 2.65 Å (of which 1 Sb is now 3.55 Å away), and lies 1.2 Å off the site. At a charge of −2, it has 1 Al at 2.83 Å and 3 Sb at 2.93 to 3.07 Å, where Ga had 4 Sb at 2.65 Å (of which 1 Sb is now 3.48 Å away), and lies 1.2 Å off the site, and one Sb atom has moved 1.1 Å away from the defect's site.", "That near the conduction-band bottom, and at so high a charge, (−1/−2) may not lie in the gap at all, given the error of the correction for the cell's size.", "The charge −1 is stable by only 0.04 eV, which is within this method's error, so it may not be stable at all."]}, "run_times": {"this_property": ["Our DFT code, r²SCAN DFPT permittivity and Born charges with their ground state (8 atoms, 5×5×5 k-mesh, 9×9×9 k-mesh for the density and further k-points of its own for the field's response): 66 s on 16 vCPUs (AMD EPYC).", "Our DFT code, RPA@r²SCAN dielectric matrix at one q-point with its ground state (8 atoms, 4 k-points, 962 empty bands, 150 eV screening cutoff): 23 s on 16 vCPUs (AMD EPYC).", "Our DFT code, DD-RSH-CAM single point (8 atoms, 75 k-points): 44 s on 16 vCPUs (AMD EPYC).", "Our DFT code, DD-RSH-CAM's screened stand-in single point with band energies (8 atoms, 75 k-points, bands at 5 k-points): 2.0 min on 16 vCPUs (AMD EPYC).", "Our DFT code, r²SCAN single point, 2 runs (8 atoms): 7 s (36 k-points) and 7 s (200 k-points) on 4 vCPUs (AMD EPYC).", "Our DFT code, r²SCAN single point with band energies, 3 runs (8 atoms): from 7 s (75 k-points, bands at 4 k-points) to 10 s (36 k-points, bands at 49 k-points) on 4 vCPUs (AMD EPYC), summing to 25 s.", "Our DFT code, HSE06 single point with band energies (8 atoms, 75 k-points, bands at 5 k-points): 89 s on 16 vCPUs (AMD EPYC).", "Our DFT code, r²SCAN DFPT Γ-point phonons, permittivity and Born charges with their ground state (8 atoms, 5×5×5 k-mesh, 9×9×9 k-mesh for the density and further k-points of its own for the field's response): 80 s on 16 vCPUs (AMD EPYC).", "pydefect, finite-size charge corrections, 36 runs: 2 to 4 s each on 4 vCPUs, summing to 79 s.", "Our DFT code, DD-RSH-CAM single point of a supercell, 7 runs (48 atoms, 1 k-point): from 3.0 min to 7.8 min (spin-polarised) on 4 vCPUs (Intel Xeon), summing to 32 min.", "Its runs, timed or not, include those on the perfect crystal, and the semilocal search for the defect's structures."]}}